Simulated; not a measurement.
{"formula": "Na2Ca2US6", "space_group": "C2/m", "property": "orbital make-up of the electronic states", "method": {"name": "r²SCAN+rVV10, with Löwdin's projections of the states", "program": "our DFT code", "known_error": "In our tests on 61 crystals, our DFT code and VASP agreed within 0.05 eV on a centre and 1 point on a share nine times in ten, but another choice of orbitals often changes a share by 10 to 60% of itself, and typically moves a centre by 0.1 eV, or by 0.3 for an early metal's d and 0.7 for a metal's p."}, "notes": ["Our DFT code projects the states on free atoms' orbitals, made orthogonal by Löwdin's method, and our own script averages over energy, so counts and shares are approximate.", "A shell's centre is the mean energy of the middle 80% of its filled states, over all its element's atoms, and its marks are the means around their 10% and 90% points. Its count includes its share of the bonds, so a formally empty shell has one too.", "Energies are from the valence-band top, and states are counted down to −12 eV, or −17 for U 6d and S 3p. A shell may have gaps between its marks, so its centre is a mean and needn't be a level. Weight in a distant band can pull a mark far out, and the centre too.", "In reality the 5f states of U are much changed by spin–orbit coupling and by correlation, which are left out, so their figures are only a rough guide.", "The shares of the highest filled and the lowest empty state are means over any states that are degenerate with them. Those within 0.3 eV can differ, since a flatter band nearby can outweigh that state.", "The rest of the states lies in shells that aren't named, such as most elements' outer s, or in no orbital, as between the atoms. Most metals' empty p shells aren't projected on, so their neighbours' counts and shares take in part of that weight.", "The empty d shell of Ca is projected on for the shares, and not for the counts.", "The d shells of Ca and U are wide enough to take in part of the neighbours' states, so their weight in the filled states can be too high.", "The remaining notes are on the crystal's structure and ground state.", "The gap in r²SCAN+rVV10 is typically 20 to 30% too narrow, by our tests.", "With spin–orbit coupling a gap in r²SCAN+rVV10 is usually too narrow, so it needn't be nearer the real one than the gap without."], "values": {"filled_shells": {"U 6d": {"electrons_per_atom": 2.9, "centre_eV": null, "lower_mark_eV": null, "upper_mark_eV": -1.7}, "U 5f": {"electrons_per_atom": 2.8, "centre_eV": -0.96, "lower_mark_eV": -1.8, "upper_mark_eV": -0.6}, "S 3p": {"electrons_per_atom": 4.8, "centre_eV": -1.38, "lower_mark_eV": -2.6, "upper_mark_eV": -0.4}}, "shares_within_0.3_eV_of_the_valence_band_top_percent": {"S 3p": 93, "Ca 3d": 4, "U 5f": 2, "the rest": 2}, "shares_within_0.3_eV_of_the_conduction_band_bottom_percent": {"U 5f": 99, "Ca 3d": 1}, "shares_of_the_highest_filled_state_percent": {"S 3p": 97, "Ca 3d": 1, "the rest": 2}, "shares_of_the_lowest_empty_state_percent": {"U 5f": 98, "Ca 3d": 1}}, "structure": {"cell": {"a": 6.969, "b": 11.788, "c": 6.889, "beta": 109.86}, "sites": [["Na", "4g", 0, 0.1735, 0], ["Ca", "4h", 0, 0.3353, 0.5], ["U", "2c", 0, 0, 0.5], ["S", "4i", 0.2254, 0, 0.2757], ["S", "8j", 0.2286, 0.1547, 0.7268]], "relaxed_in": "r²SCAN+rVV10", "starting_structure": "a calculated one from the Alexandria database"}, "ground_state": {"method": "r²SCAN+rVV10", "program": "our DFT code", "energy_above_hull_meV_per_atom": 71, "magnetic_order": "none"}, "repeats": [{"of": "the analysis of the shells", "report": ["Where the record gives no value, any figure that this repeat has for it isn't a value either.", "Our own script projected VASP's r²SCAN+rVV10 states of our DFT code's structure on free atoms' orbitals, made orthogonal by Löwdin's method, so counts and shares are approximate.", "Filled states per atom, of the shells that this analysis covers, with their centre, and in brackets their mean energies around the 10% and the 90% mark: U 6d, 3.0 electrons at −4.14 eV (−11.32 to −1.69); U 5f, 2.8 electrons at −0.97 eV (−1.87 to −0.61); S 3p, 4.8 electrons at −1.38 eV (−2.59 to −0.42).", "Energies are from the valence-band top, and states are counted down to −12 eV, or −17 for U 6d and S 3p. A shell may have gaps between its marks, and a little weight in a distant band can pull either one far out. The d shell of U is wide enough to take in part of its neighbours' states, so its count can be too high.", "In reality the 5f states of U are much changed by spin–orbit coupling and by correlation, which are left out, so their figures are only a rough guide."]}, {"of": "the analysis of the band edges", "report": ["Where the record gives no value, any figure that this repeat has for it isn't a value either.", "Our own script projected VASP's r²SCAN+rVV10 states of our DFT code's structure on free atoms' orbitals, made orthogonal by Löwdin's method, so counts and shares are approximate.", "States within 0.3 eV of the valence-band top: 93% S 3p, 4% Ca 3d and 2% U 5f. The highest filled state itself is 97% S 3p and 1% Ca 3d. The d shell of Ca is wide enough to take in part of its neighbours' states, so its share can be too high.", "States within 0.3 eV of the conduction-band bottom: 99% U 5f. The lowest empty state itself is 99% U 5f and 1% Ca 3d.", "The analysis covers only Ca 3d, U 6d, U 5f and S 3p, so any other shell, such as the s of Na, Ca and U, counts among the other orbitals, however large its part.", "In reality the 5f states of U are much changed by spin–orbit coupling and by correlation, which are left out, so their figures are only a rough guide."]}], "notes_on_the_results": {"notes": ["Part of U 6d lies far down, among the s bands, which pull its lower mark down to −11.3 eV, and can pull its centre too, which comes out at −4.10 eV, so neither is given as a value."]}, "run_times": {"this_property": ["Our DFT code, r²SCAN+rVV10 single point with density of states, 2 runs (11 atoms, 100 k-points, 900-point k-mesh for the density of states): 36 to 40 s each on 16 vCPUs (Intel Xeon).", "Of these, the runs added for the analysis of the shells (methods run: r²SCAN+rVV10) used 11 vCPU-minutes.", "Of these, the runs added for the analysis of the band edges (methods run: r²SCAN+rVV10) used 9.6 vCPU-minutes.", "A calculation may also rest on runs that weren't added for it."]}}